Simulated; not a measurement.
{"formula": "DySnGe", "space_group": "Cmcm", "property": "phonon spectrum", "method": {"name": "harmonic phonons by finite displacements in r²SCAN", "program": "Our DFT code for the forces and phonopy 4.13 for the interpolation, with our own scripts for the force constants and sums", "known_error": "In our tests on crystals that r²SCAN makes metals without moments, the entropy at 298 K was typically 2% from the measured one and at worst 13% too low (13 crystals), the highest optical frequency at Γ, without any longitudinal shift, typically 4% and at worst 14% (14), and the zone's boundary wasn't tested."}, "notes": ["The force constants are from frozen waves at 12 distinct wavevectors, on a superlattice that is at least 11 Å across.", "The electrons are smeared by 0.15 eV, which weakens any anomaly that comes from the Fermi surface.", "The sums over the modes are given whether or not the crystal survives to each temperature, and leave out anharmonicity, thermal expansion and the electrons' part.", "The sums also lack the part of the 4f electrons that are held in the core.", "The k-points can move a metal's low modes far: in our tests a denser mesh raised one by half in one metal, and made a large imaginary one real in another.", "An instability that the Fermi surface causes between the calculated wavevectors could be missed, as could a weak one to a uniform strain.", "The Debye temperature is that of a Debye spectrum with the same mean frequency, and can lie far from the usual one, which rests on the sound waves.", "The dispersion's lines are in the reciprocal axes of the conventional cell, and run from Γ up to the wave that doubles the primitive cell. A point with * is interpolated, which is least sure for the lowest branches, and can make a real mode imaginary.", "Wavevectors q are in the reciprocal axes of the conventional cell. After ≡ comes the shortest equivalent one.", "Our tests of these vibrations against measurement had no crystal with a partly filled 4f shell in the core.", "The values leave out spin–orbit coupling.", "The remaining notes are on the crystal's structure and ground state.", "Dy is calculated as trivalent, with its 4f electrons held in the core, so their moment and levels are left out. Its PAW file is pslibrary's, regenerated with an added f projector that was set by agreement with VASP.", "The ground state's values with spin–orbit coupling are our DFT code's without it, plus the changes that VASP finds in r²SCAN, since our DFT code can't add it with our PAW files that hold 4f electrons in the core."], "structure": {"cell": {"a": 4.237, "b": 16.592, "c": 4.028}, "sites": [["Dy", "4c", 0, 0.0956, 0.25], ["Sn", "4c", 0, 0.7442, 0.25], ["Ge", "4c", 0, 0.4496, 0.25]], "relaxed_in": "r²SCAN", "starting_structure": "a calculated one from the Materials Project"}, "values": {"has_imaginary_modes": false, "highest_frequency_cm-1": 202, "optical_frequencies_at_gamma_cm-1": [58, 64, 72, 84, 92, 98, 116, 125, 144, 149, 158, 170, 174, 179, 202], "frequencies_at_zone_boundary_cm-1": {"q = (1, 0, 0) ≡ (0, 1, 0)": [43, 43, 47, 48, 59, 64, 67, 86, 90, 116, 133, 144, 146, 157, 167, 176, 180, 202], "q = (1/2, 1/2, 1/2)": [56, 56, 72, 72, 84, 84, 91, 91, 104, 104, 108, 108, 170, 170, 175, 175, 190, 190], "q = (1/2, 1/2, 0)": [64, 73, 75, 94, 100, 101, 101, 116, 118, 125, 126, 127, 142, 144, 161, 165, 174, 193], "q = (0, 0, 1/2)": [68, 68, 84, 84, 101, 101, 106, 106, 121, 121, 135, 135, 143, 143, 149, 149, 183, 183], "q = (1, 0, 1/2) ≡ (0, 1, 1/2)": [69, 69, 84, 84, 103, 103, 110, 110, 112, 112, 133, 133, 143, 143, 149, 149, 183, 183]}, "dispersion_cm-1": {"(ζ, 0, 0)": {"ζ = 0": [0, 0, 0, 58, 64, 72, 84, 92, 98, 116, 125, 144, 149, 158, 170, 174, 179, 202], "ζ = 1/4*": [46, 56, 67, 76, 76, 85, 91, 98, 109, 118, 120, 136, 150, 157, 166, 167, 176, 198], "ζ = 1/2": [64, 73, 76, 94, 99, 101, 102, 115, 118, 125, 126, 126, 142, 144, 160, 166, 174, 194], "ζ = 3/4*": [50, 56, 67, 67, 74, 94, 96, 100, 102, 118, 123, 135, 150, 156, 164, 169, 178, 198], "ζ = 1": [43, 43, 47, 48, 59, 64, 67, 86, 90, 116, 133, 144, 146, 157, 167, 176, 180, 202]}, "(0, ζ, 0)": {"ζ = 0": [0, 0, 0, 58, 64, 72, 84, 92, 98, 116, 125, 144, 149, 158, 170, 174, 179, 202], "ζ = 1/4*": [12, 12, 16, 57, 64, 70, 85, 91, 96, 115, 127, 144, 148, 158, 169, 174, 179, 202], "ζ = 1/2": [23, 25, 33, 55, 63, 65, 85, 89, 91, 115, 131, 144, 146, 158, 168, 175, 179, 202], "ζ = 3/4*": [34, 36, 49, 50, 57, 62, 78, 86, 90, 116, 133, 144, 146, 157, 168, 176, 180, 202], "ζ = 1": [43, 43, 47, 48, 59, 64, 67, 86, 90, 116, 133, 144, 146, 157, 167, 176, 180, 202]}, "(0, 0, ζ)": {"ζ = 0": [0, 0, 0, 58, 64, 72, 84, 92, 98, 116, 125, 144, 149, 158, 170, 174, 179, 202], "ζ = 1/8*": [21, 34, 44, 65, 73, 79, 83, 89, 106, 116, 124, 140, 147, 158, 168, 171, 174, 201], "ζ = 1/4*": [41, 63, 70, 77, 79, 96, 97, 99, 110, 119, 123, 127, 144, 157, 162, 165, 167, 198], "ζ = 3/8*": [57, 72, 78, 86, 91, 106, 109, 110, 116, 116, 122, 128, 144, 150, 152, 157, 172, 192], "ζ = 1/2": [68, 68, 84, 84, 101, 101, 106, 106, 121, 121, 135, 135, 143, 143, 149, 149, 183, 183]}}, "density_of_states": {"bin_width_cm-1": 20, "percent_of_modes": [0, 1, 5, 17, 15, 19, 9, 10, 17, 6, 0]}, "mean_frequency_cm-1": 118, "mean_frequency_by_element_cm-1": {"Dy": 101, "Sn": 109, "Ge": 142}, "debye_temperature_of_the_mean_frequency_K": 225, "widest_gap_cm-1": 0, "zero_point_energy_meV_per_atom": 21.9, "vibrational_free_energy_meV_per_atom": {"50 K": 21, "100 K": 15, "200 K": -11, "298 K": -48, "600 K": -207, "1000 K": -477}, "vibrational_entropy_J_per_K_mol_atoms": {"50 K": 5.8, "100 K": 16.6, "200 K": 31.7, "298 K": 41.2, "600 K": 58.4, "1000 K": 71.1}, "isochoric_heat_capacity_J_per_K_mol_atoms": {"50 K": 11.2, "100 K": 19.5, "200 K": 23.4, "298 K": 24.2, "600 K": 24.8, "1000 K": 24.9}, "isochoric_specific_heat_at_298_K_J_per_g_K": 0.205, "mean_on_site_force_constant_N_per_m": {"Dy": 106, "Sn": 95, "Ge": 95}, "rms_displacement_along_one_axis_at_298_K_Å": {"Dy": 0.079, "Sn": 0.093, "Ge": 0.091}, "rms_displacement_along_one_axis_at_0_K_Å": {"Dy": 0.034, "Sn": 0.039, "Ge": 0.043}, "rms_displacement_by_axis_at_298_K_Å": {"Dy": {"a": 0.078, "b": 0.079, "c": 0.081}, "Sn": {"a": 0.081, "b": 0.109, "c": 0.085}, "Ge": {"a": 0.081, "b": 0.11, "c": 0.079}}}, "ground_state": {"method": "r²SCAN", "program": "our DFT code", "energy_above_hull_meV_per_atom": 0, "magnetic_order_without_4f_moments": "none"}, "notes_on_the_results": {"notes": ["The zone's boundary is listed only where a wave doubles the cell. The softest mode there has 64% of its kinetic energy on Dy and 36% on Ge, and moves the atoms mostly along c. Ge moves furthest.", "The spectrum has no gap wider than 6 cm⁻¹."]}, "run_times": {"this_property": ["Our DFT code, r²SCAN single point (6 atoms, 768 k-points): 32 s on 4 vCPUs (Intel Xeon).", "Our DFT code, r²SCAN single point, 56 runs: from 17 s (6 atoms, 768 k-points) to 3.7 min (24 atoms, 192 k-points) on 16 vCPUs, summing to 76 min.", "phonopy, phonon spectrum and thermal properties from given force constants (6 atoms): 1 s on 4 vCPUs (Intel Xeon).", "phonopy, phonon density of states from given force constants (6 atoms): 1 s on 4 vCPUs (Intel Xeon).", "phonopy, phonon dispersion from given force constants (6 atoms): 1 s on 4 vCPUs (Intel Xeon).", "Together these used 20 vCPU-hours."]}}